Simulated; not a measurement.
{"series": "The resistance of grain boundaries in HfN (rock salt): symmetric tilt about [1-10]", "what_changes": "the tilt angle, which is 0° on (001). A member keeps its usual name, which may be another description of the same boundary.", "about": "These values are gathered from the members' own records, and the series may have further members that aren't given here. A pair of members is compared in the methods that have both. The methods disagree on it if two put it in opposite orders, each by more than any stated margin, and it's otherwise too close to tell if one is within that margin. Signs are counted likewise. A percentage is null where the mean size is within the margin. Agreement between methods doesn't show that they're right.", "quantities": [{"quantity": "the specific resistance at 300 K, in fΩ m²", "methods_and_checks": [{"for": ["Σ83 (119)[1-10] symmetric tilt boundary, at 17.9°", "Σ51 (117)[1-10] symmetric tilt boundary, at 22.8°", "Σ27 (115)[1-10] symmetric tilt boundary, at 31.6°", "Σ11 (113)[1-10] symmetric tilt boundary, at 50.5°", "Σ67 (337)[1-10] symmetric tilt boundary, at 62.4°", "Σ3 (112)[1-10] symmetric tilt boundary, at 70.5°", "Σ43 (335)[1-10] symmetric tilt boundary, at 80.6°", "Σ17 (223)[1-10] symmetric tilt boundary, at 86.6°", "Σ3 (111)[1-10] symmetric tilt boundary, at 109.5°", "Σ11 (332)[1-10] symmetric tilt boundary, at 129.5°", "Σ59 (553)[1-10] symmetric tilt boundary, at 134.0°", "Σ19 (331)[1-10] symmetric tilt boundary, at 153.5°", "Σ51 (551)[1-10] symmetric tilt boundary, at 163.9°"], "about": "Landauer transmission from plane-wave DFT, in r²SCAN, PBEsol, LAK (the meta-GGA of Lebeda, Aschebrock and Kümmel) and PBEsol+SOC (with spin–orbit coupling), across one flat, ordered boundary that r²SCAN relaxed from potentials' proposals. The resistance leaves out the perfect crystals' ballistic one. We found no usable measurement of the resistance of a boundary or fault in such a compound. On elemental metals' clean boundaries this method missed its lab check, as in earlier studies, since real polycrystals resisted up to several times as much."}, {"for": ["Σ9 (114)[1-10] symmetric tilt boundary, at 38.9°"], "about": "Landauer transmission from plane-wave DFT, in r²SCAN, PBEsol and LDA, across one flat, ordered boundary that r²SCAN relaxed from potentials' proposals. The resistance leaves out the perfect crystals' ballistic one. We found no usable measurement of the resistance of a boundary or fault in such a compound. On elemental metals' clean boundaries this method missed its lab check, as in earlier studies, since real polycrystals resisted up to several times as much."}], "members": [{"member": "Σ83 (119)[1-10] symmetric tilt boundary, at 17.9°", "note": "The bicrystal in which it was searched was distorted even in its grains' middles, so thicker grains may have another form. In the transmission's longer slab r²SCAN leaves a force of 0.29 eV/Å on a relaxed atom.", "r²SCAN": 1.67, "PBEsol": 1.6, "LAK": 1.7, "PBEsol+SOC": 1.64}, {"member": "Σ51 (117)[1-10] symmetric tilt boundary, at 22.8°", "note": "In the transmission's longer slab r²SCAN leaves a force of 0.28 eV/Å on a relaxed atom.", "r²SCAN": 2.88, "PBEsol": 2.6, "LAK": 3.0, "PBEsol+SOC": 2.6}, {"member": "Σ27 (115)[1-10] symmetric tilt boundary, at 31.6°", "note": "In the transmission's longer slab r²SCAN leaves a force of 0.21 eV/Å on a relaxed atom.", "r²SCAN": 2.2, "PBEsol": 2.12, "LAK": 2.19, "PBEsol+SOC": 2.19}, {"member": "Σ9 (114)[1-10] symmetric tilt boundary, at 38.9°", "note": "In PBEsol and LDA: the program warned of lost moment. In the transmission's longer slab r²SCAN leaves a force of 0.35 eV/Å on a relaxed atom.", "r²SCAN": 2.42, "PBEsol": 2.22, "LDA": 2.22}, {"member": "Σ11 (113)[1-10] symmetric tilt boundary, at 50.5°", "note": "In the transmission's longer slab r²SCAN leaves a force of 0.27 eV/Å on a relaxed atom.", "r²SCAN": 5.1, "PBEsol": 4.48, "LAK": 5.44, "PBEsol+SOC": 4.52}, {"member": "Σ67 (337)[1-10] symmetric tilt boundary, at 62.4°", "note": "In the transmission's longer slab r²SCAN leaves a force of 0.27 eV/Å on a relaxed atom.", "r²SCAN": 2.25, "PBEsol": 2.1, "LAK": 2.37, "PBEsol+SOC": 2.11}, {"member": "Σ3 (112)[1-10] symmetric tilt boundary, at 70.5°", "r²SCAN": 2.2, "PBEsol": 2.13, "LAK": 2.21, "PBEsol+SOC": 2.13}, {"member": "Σ43 (335)[1-10] symmetric tilt boundary, at 80.6°", "note": "In the transmission's longer slab r²SCAN leaves a force of 0.12 eV/Å on a relaxed atom.", "r²SCAN": 2.57, "PBEsol": 2.29, "LAK": 2.75, "PBEsol+SOC": 2.3}, {"member": "Σ17 (223)[1-10] symmetric tilt boundary, at 86.6°", "note": "Few or none of the search's random starts led straight to this form, so a lower one may well exist. In the transmission's longer slab r²SCAN leaves a force of 0.13 eV/Å on a relaxed atom.", "r²SCAN": 3.35, "PBEsol": 2.87, "LAK": 3.62, "PBEsol+SOC": 2.93}, {"member": "Σ3 (111)[1-10] symmetric tilt boundary, at 109.5°", "note": "In the transmission's longer slab r²SCAN leaves a force of 0.24 eV/Å on a relaxed atom.", "r²SCAN": 0.748, "PBEsol": 0.634, "LAK": 0.819, "PBEsol+SOC": 0.652}, {"member": "Σ11 (332)[1-10] symmetric tilt boundary, at 129.5°", "note": "The bicrystal in which it was searched was distorted even in its grains' middles, so thicker grains may have another form. In the transmission's longer slab r²SCAN leaves a force of 0.18 eV/Å on a relaxed atom.", "r²SCAN": 1.87, "PBEsol": 1.71, "LAK": 1.97, "PBEsol+SOC": 1.73}, {"member": "Σ59 (553)[1-10] symmetric tilt boundary, at 134.0°", "note": "Few or none of the search's random starts led straight to this form, so a lower one may well exist. The bicrystal in which it was searched was distorted even in its grains' middles, so thicker grains may have another form. In the transmission's longer slab r²SCAN leaves a force of 0.17 eV/Å on a relaxed atom.", "r²SCAN": 3.55, "PBEsol": 3.12, "LAK": 3.82, "PBEsol+SOC": 3.16}, {"member": "Σ19 (331)[1-10] symmetric tilt boundary, at 153.5°", "note": "In the transmission's longer slab r²SCAN leaves a force of 0.17 eV/Å on a relaxed atom.", "r²SCAN": 1.24, "PBEsol": 1.21, "LAK": 1.25, "PBEsol+SOC": 1.23}, {"member": "Σ51 (551)[1-10] symmetric tilt boundary, at 163.9°", "note": "Few or none of the search's random starts led straight to this form, so a lower one may well exist. In the transmission's longer slab r²SCAN leaves a force of 0.29 eV/Å on a relaxed atom.", "r²SCAN": 0.852, "PBEsol": 0.826, "LAK": 0.851, "PBEsol+SOC": 0.831}], "agreement": {"margin": 0.02, "all methods": {"on_each_member's_sign": {"agree": 14, "disagree": 0}, "on_each_pair's_order": {"agree": 88, "disagree": 2, "too_close_to_tell": 1}}, "PBEsol against r²SCAN": {"on_each_member's_sign": {"agree": 14, "disagree": 0}, "on_each_pair's_order": {"agree": 88, "disagree": 1, "too_close_to_tell": 2}, "mean_difference": -0.214, "mean_absolute_difference_as_percent_of_the_mean_size": 9.1, "mean_absolute_difference_in_changes_between_members_as_percent_of_their_mean_size": 15.8}, "LAK against r²SCAN": {"on_each_member's_sign": {"agree": 13, "disagree": 0}, "on_each_pair's_order": {"agree": 77, "disagree": 0, "too_close_to_tell": 1}, "mean_difference": 0.116, "mean_absolute_difference_as_percent_of_the_mean_size": 5.0, "mean_absolute_difference_in_changes_between_members_as_percent_of_their_mean_size": 9.9}, "PBEsol+SOC against r²SCAN": {"on_each_member's_sign": {"agree": 13, "disagree": 0}, "on_each_pair's_order": {"agree": 75, "disagree": 1, "too_close_to_tell": 2}, "mean_difference": -0.189, "mean_absolute_difference_as_percent_of_the_mean_size": 8.1, "mean_absolute_difference_in_changes_between_members_as_percent_of_their_mean_size": 15.3}}}]}